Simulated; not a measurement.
{"step": "CH3NH2* → CH2NH2* + H*", "face": "D0₂₃-ZrAl₃(110)", "about": "Part of a network of reactions for the thermal atomic layer deposition of ZrAl3 on itself. The slab was cut from the crystal at rev-vdW-DF2's lattice (a = 4.007, c = 17.296 Å), and is 8.6 Å thick, with its lowest 57% of atoms held and Al outermost. In rev-vdW-DF2 it had the lowest surface energy of 26 endings of 5 low-index faces that aren't polar, each in its smallest cell, at chemical potentials midway between those of the film's equilibria with its two neighbouring solids. In rev-vdW-DF2's tests of this slab with Cl, CO and an adatom, a finer k-mesh than the energies' moved an energy of adsorption by up to 0.03 eV (1.9%), a wider cell (where the site was the same) by 0.01 eV (0.7%), and more held layers by 0.05 eV (3.6%), where the percentages are of those energies' mean size. The film is taken to be this form of the crystal, though it may grow in another, or be amorphous.", "method": "Plane-wave PAW DFT in our DFT code. rev-vdW-DF2 made the structures and vibrations, from starts that learned potentials proposed, and r²SCAN+rVV10, optB88-vdW and RPBE are single points on those structures. optB88-vdW is close kin to rev-vdW-DF2, so their agreement shows little, and RPBE has no dispersion, so it binds large fragments too weakly. A star marks what is adsorbed. Each fragment is alone in its cell on a clean face, where a film that grows is crowded and rough. Energies are electronic, with no zero-point energy unless they say so. The slab is Al66Zr18, with its lowest 48 atoms held, in a cell of 1.47 nm² by 25 Å, with a dipole correction. Its k-mesh is 2×2 shifted for structures and 3×3 shifted for energies, which are extrapolated from a Gaussian smearing of 0.2 eV. Each energy had a search for lower electronic states. rev-vdW-DF2's also tested for a magnet, and the other methods have spin only where it found one. Wavenumbers are with the slab held still, so by the reduced mass the stretch of a bond to one of its atoms is too low, by up to about half where that atom is much the lighter. Reactants and products are each at their lowest found, and apart, from runs that aren't among those timed here. Free molecules and solids were relaxed in rev-vdW-DF2 too, in cells and meshes of their own, and each method has one cutoff for them and the slab. Atoms count as bonded within 1.22 times the sum of their covalent radii plus 0.1 Å, and hollows of different stacking aren't told apart.", "search": "The learned potential PET-MAD began 18 scans and 40 guesses with the bonds half made, and refined the lowest, which it also tried at 24 other places. Another learned potential climbed from 32 copies of the lowest tops. DFT tried 3 of the lowest paths, and a lower one may exist. Moves between sites and conformers are taken to be faster than the step. One calculator jumped between all these structures, which is the likely cause of any warning on its trajectory's energy.", "known_errors": ["Against 15 barriers of small molecules on Ru, Rh, Ir and NiAl, derived from measurements (three are those of functionals that match molecular beams, one of them RPBE), the mean absolute error was 0.41 eV (46% of the mean size) in rev-vdW-DF2, 0.50 (55%) in r²SCAN+rVV10, 0.35 (39%) in optB88-vdW and 0.16 (18%) in RPBE. On average rev-vdW-DF2 put the 7 from the gas 0.56 eV (77%) too low, the 5 splittings on the surface 0.29 eV (31%) too low and the 3 recombinations 0.28 eV (22%) too high. In rev-vdW-DF2, 29 differences between them of over 0.2 eV (0.87 on average) were 58% off, and 86% had the right sign. So rev-vdW-DF2 missed our pass mark (0.2 eV and 25%, with differences under 50% off and 85% right in sign). RPBE met it. Trends between faces are barely tested. No measured case had a halogen, a precursor or a large ligand, or was on Mo or a silicide.", "A random 162 steps were searched again on PET-MAD alone, about three times as hard and from another seed. In rev-vdW-DF2 its top was over 0.1 eV lower (about 14% of a typical barrier) in 24, and that much higher in 11. Only 10 of the lower ones were converged saddles that lead to the products, and those were at most 0.5 eV lower.", "As a test of the program alone, VASP made r²SCAN+rVV10 single points on the same structures for 1099 steps of smaller fragments without spin. Its barriers differed from our DFT code's by a mean 0.004 eV (0.6% of their mean size), and by at most 0.03."], "outcome": "The top is a saddle that was converged on DFT's forces, with a negative curvature along its mode. DFT relaxations from its two sides gave the structures before and after it. Those could stop at 0.05 eV/Å, so either may be a shelf and no true minimum.", "top_above_the_reactants_eV": {"rev-vdW-DF2": 1.54, "r²SCAN+rVV10": 1.62, "optB88-vdW": 1.6, "RPBE": 1.65, "range": "0.11 eV, 7% of their mean size (0.08 eV without RPBE)"}, "top_above_the_free_molecule_eV": {"rev-vdW-DF2": 0.4, "r²SCAN+rVV10": 0.37, "optB88-vdW": 0.44, "RPBE": 0.98, "range": "0.61 eV, 111% of their mean size (0.07 eV without RPBE)", "signs": "agree"}, "reaction_energy_eV": {"rev-vdW-DF2": -0.11, "r²SCAN+rVV10": -0.12, "optB88-vdW": -0.13, "RPBE": 0.03, "range": "0.16 eV, of values near zero (0.02 eV without RPBE)", "signs": "too near zero to tell"}, "rates": {"about": "By transition-state theory, at kT/h over the highest in free energy of the top and the two sides, with no tunnelling, diffusion or count of equivalent paths. Where two fragments meet, a constant is per site, and is to be multiplied by both coverages. The adsorbate's atoms vibrate harmonically on a rigid slab, with imaginary modes and those under 50 cm⁻¹ raised to that, which understates the entropy of what is loosely bound.", "°C": [200, 300, 400], "forward": {"rev-vdW-DF2_zero_point_change_to_the_top_eV": -0.19, "rev-vdW-DF2_prefactor_over_the_top_at_300_°C_per_s": "2.7e+12", "log10_rate_constant_per_s": {"rev-vdW-DF2": [-2.0, 0.5, 2.4], "r²SCAN+rVV10": [-2.9, -0.2, 1.7], "optB88-vdW": [-2.6, 0.1, 2.0], "RPBE": [-3.2, -0.4, 1.5], "range": [1.2, 0.9, 0.9], "range_without_RPBE": [0.9, 0.7, 0.7]}}, "backward": {"rev-vdW-DF2_zero_point_change_to_the_top_eV": -0.03, "rev-vdW-DF2_prefactor_over_the_top_at_300_°C_per_s": "3.0e+13", "log10_rate_constant_per_s": {"rev-vdW-DF2": [-3.9, -0.8, 1.4], "r²SCAN+rVV10": [-4.8, -1.6, 0.7], "optB88-vdW": [-4.6, -1.4, 0.8], "RPBE": [-3.5, -0.5, 1.6], "range": [1.3, 1.1, 0.9], "range_without_RPBE": [0.9, 0.8, 0.7]}}, "from_the_gas": {"about": "Of an ideal gas that is trapped at every collision, and then either leaves or takes this step, on 15 sites a nm².", "collisions_per_site_and_s_at_10_Pa": [14000.0, 13000.0, 12000.0], "log10_chance_per_collision": {"rev-vdW-DF2": [-7.4, -6.7, -6.2], "r²SCAN+rVV10": [-7.0, -6.4, -5.9], "optB88-vdW": [-7.8, -7.1, -6.5], "RPBE": [-13.5, -11.8, -10.5], "range": [6.5, 5.4, 4.6], "range_without_RPBE": [0.8, 0.7, 0.6]}}}, "in_rev-vdW-DF2": {"apart": {"CH3NH2*": "N to 1 Al", "CH2NH2*": "C to 1 Al; N to 1 Al", "H*": "H to 2 Al"}, "along_the_path": {"before": {"eV_against_the_top_on_the_structures_mesh": -1.52, "parting_C1–H3_Å": 1.1, "bonded": "N to 1 Al"}, "top": {"eV_against_the_top_on_the_structures_mesh": 0.0, "parting_C1–H3_Å": 1.51, "bonded": "C to 1 Al; H to 1 Al; N to 1 Al"}, "after": {"eV_against_the_top_on_the_structures_mesh": -1.46, "parting_C1–H3_Å": 2.46, "bonded": "C to 1 Al; H to 1 Al and 1 Zr; N to 1 Al"}}, "at_the_top": {"bonds_to_the_slab_Å": {"C1–Al(s)": [2.4], "H3–Al(s)": [1.75], "N5–Al(s)": [2.09]}, "own_bonds_Å": {"C1–H2": 1.1, "C1–H4": 1.1, "C1–N5": 1.49, "N5–H6": 1.02, "N5–H7": 1.02}, "bader_charge_e": -0.76, "bader_charges_e": {"C1": -0.02, "H2": 0.03, "H3": -0.38, "H4": 0.04, "N5": -1.19, "H6": 0.38, "H7": 0.38}, "work_function_eV": {"clean": 4.21, "with_it": 3.55}, "largest_move_of_a_slab_atom_Å": 0.08, "wavenumbers_cm-1": "1318i 55 106 149 284 389 556 641 851 906 992 1033 1058 1257 1376 1497 1564 2965 3032 3344 3424", "structure_Å": "C1 0.00 0.00 2.15; H2 -0.76 0.61 2.65; H3 -0.49 0.45 0.80; H4 0.09 -0.96 2.68; N5 1.31 0.70 2.08; H6 2.05 0.13 2.48; H7 1.29 1.59 2.58; Al(s) -0.20 -1.10 0.03; Al(s) 1.77 0.99 0.06"}}, "notes": ["No barrier was sought between the gas and its adsorbed state."], "run_times": ["a search for a fragment's poses with the learned potential PET-MAD (91 atoms): 145 s on 16 vCPUs (AMD EPYC).", "a search for a step's saddles with the learned potential PET-MAD (91 atoms): 952 s on 16 vCPUs (AMD EPYC).", "rev-vdW-DF2 search for a saddle and its ends in our DFT code, with the learned potential PET-MAD choosing the steps (91 atoms): 740 s on 16 vCPUs (Intel Xeon).", "rev-vdW-DF2 relaxation of a slab in our DFT code (84 atoms): 34 s on 16 vCPUs (Intel Xeon).", "rev-vdW-DF2 single point on a slab in our DFT code, with a search for lower electronic states, 3 runs (84 to 91 atoms): 63 to 272 s each on 16 vCPUs (AMD EPYC, Intel Xeon).", "r²SCAN+rVV10 single point on a slab in our DFT code, with a search for lower electronic states, 2 runs (84 to 91 atoms): 99 to 201 s each on 16 vCPUs (AMD EPYC, Intel Xeon).", "optB88-vdW single point on a slab in our DFT code, with a search for lower electronic states, 2 runs (84 to 91 atoms): 56 to 79 s each on 16 vCPUs (AMD EPYC, Intel Xeon).", "RPBE single point on a slab in our DFT code, with a search for lower electronic states, 2 runs (84 to 91 atoms): 31 to 36 s each on 16 vCPUs (AMD EPYC, Intel Xeon).", "searches for saddles and their ends with a learned potential, and not DFT (91 atoms): 8 s on one shared H100.", "rev-vdW-DF2 force constants of an adsorbate by finite differences in our DFT code, 2 runs (91 atoms): 244 to 447 s each on 16 vCPUs (AMD EPYC, Intel Xeon)."]}